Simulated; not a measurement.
{"formula": "GaAlAs2", "space_group": "P-4m2", "property": "a dopant's or impurity's charge states, levels and formation energy", "of": {"defect": "Ce on Al's site"}, "series": ["Guests on Al's site in GaAlAs2 (P-4m2)", "Ce on Al's site in different crystals"], "results": {"r²SCAN": {"method": {"name": "r²SCAN supercell at one k-point, searched from several starting structures in PBEsol, corrected for its size, and set against HSE06's band edges, with the energies of the states that are stable or nearly so from a larger supercell of 96 atoms at four k-points", "program": "VASP 6.6.1 for the supercells and the alignment of the band edges, and our DFT code for the host's permittivities, gap in HSE06 and competing phases, with our own scripts for the search, the relaxations and the size correction", "known_error": "Levels of a 4f shell weren't checked against measurement. In r²SCAN, Eu's lay 1.1 and 2.9 eV nearer the valence band, in two crystals, than an empirical model of spectra puts them. Formation energies were checked only for 8 interstitial 3d metals in Si, and were 0.43 eV (16%) from measured ones on average, and mostly too low.", "formation_energies": "They are VASP's, all lowered by 0.01 eV, which is our DFT code's difference from it on single points at a charge of 0, each with its own elements. That is because VASP's PAW files here are lighter."}, "values": {"host_band_gap_in_HSE06_eV": 1.85, "stable_charges": [1, 0], "transition_levels": [{"charges": "+1/0", "above_valence_band_eV": 0.28, "below_conduction_band_eV": 1.57}], "formation_energy_with_fermi_level_at_valence_band_top_eV": {"+1": 2.55, "0": 2.82, "-1": 4.98, "-2": 7.42}, "formation_energy_with_fermi_level_in_mid_gap_eV": 2.82, "growth_for_these_energies": {"favours_the_defect": "most", "chemical_potentials_from_elements_at_0_K_eV": {"Ce": -3.54, "Al": -1.25}, "in_equilibrium_with": ["solid AlAs from the Materials Project", "solid CeAs from the Materials Project"]}, "unpaired_electrons": {"+1": 0, "0": 1}, "capture_of_a_carrier": {"check_of_the_relaxation_energy": {"method": "r²SCAN in VASP, on its own structures, corrected for each cell's size", "in_the_first_supercell_at_one_k_point_eV": 0.2, "in_96_atoms_with_four_k_points_eV": 0.21}, "charge_before": 1, "captures": "electron", "zero_phonon_line_eV": 1.57, "relaxation_energy_eV": 0.2, "mean_phonon_energy_meV": 18, "huang_rhys_factor": null, "classical_barrier_to_nonradiative_capture_eV": 2.35, "emission_peak_if_radiative_eV": 1.37, "emission_width_at_300_K_eV": 0.24}}, "bader_charges": {"method": "Bader's partition of r²SCAN's density in our DFT code, on VASP's structures and spins, in units of e. They are usually much smaller than formal charges.", "by_the_cell's_charge": {"+1": {"guest": 1.62, "atom_that_it_replaces": 2.11, "nearest_neighbours": [{"element": "Ga", "count": 2, "mean_charge": 0.69, "in_the_perfect_crystal": 0.79}, {"element": "Al", "count": 1, "mean_charge": 2.06, "in_the_perfect_crystal": 2.11}, {"element": "As", "count": 4, "mean_charge": -1.18, "in_the_perfect_crystal": -1.45}]}, "0": {"guest": 1.6, "atom_that_it_replaces": 2.11, "nearest_neighbours": [{"element": "As", "count": 4, "mean_charge": -1.34, "in_the_perfect_crystal": -1.45}]}}}, "second_code": {"method": "Our DFT code repeated the stable states in r²SCAN as single points on VASP's structures and spins, with its own PAW files and its own energies of the elements. It then searched each for a lower electronic state, with the spin free and the atoms held. The structures, the band edges, any change in a larger supercell and any hydrogen-like estimate are taken from the first calculation, so those aren't checked.", "levels_above_valence_band": {"(+1/0)": {"VASP_eV": 0.28, "dft_eV": 0.25, "difference_as_percent_of_the_gap": -1.4}}, "formation_energy_from_the_elements_in_mid_gap": {"VASP_eV": 0.55, "dft_eV": 0.53, "difference_as_percent": -2.0}, "search_by_charge": {"+1": "It found no state more than 0.05 eV lower.", "0": "It found no state more than 0.05 eV lower."}}, "g0w0": {"method": "Our DFT code ran G₀W₀ from r²SCAN, without spin–orbit coupling, on the host's own cell, with a k-mesh of 4×4×3, and on the defect's closed shells, with the supercell's 48 sites and one k-point. A closed shell's quasiparticle gives the level with the atoms held, and our own code corrects that for the cell's size, taking its charge as a point. VASP's energy of the relaxation that follows is added where an electron leaves, and subtracted where one arrives. A level that takes several electrons at once is the mean of its steps. These levels weren't converged in the cell's size or checked against measurements, and a d or f level can depend strongly on the functional from which G₀W₀ starts.", "host's_gap_eV": 2.04, "levels": {"(+1/0)": {"r²SCAN's_level_as_percent_of_HSE06's_gap": 15, "doubt": "Our DFT code warned of this quasiparticle, or it mixes several of r²SCAN's orbitals.", "G₀W₀'s_level_above_its_valence_band_eV": 0.46, "as_percent_of_its_gap": 23, "steps": [{"from_charge": 1, "to_charge": 0, "G₀W₀'s_level_with_the_atoms_held_eV": 0.68, "r²SCAN's_relaxation_energy_eV": 0.2, "change_in_a_larger_supercell_eV": -0.02}]}}}}, "HSE06": {"method": {"name": "HSE06 supercell at one k-point, with the atoms relaxed from where r²SCAN left them after a search in PBEsol, and corrected for its size, with r²SCAN's changes of energy in a larger supercell of 96 atoms at four k-points", "program": "Our DFT code, after the semilocal runs in VASP 6.6.1, with our own scripts for the search, the relaxations and the size correction", "known_error": "Levels of a 4f shell weren't checked against measurement. In r²SCAN, Eu's lay 1.1 and 2.9 eV nearer the valence band, in two crystals, than an empirical model of spectra puts them."}, "values": {"host_band_gap_eV": 1.85, "stable_charges": [0], "transition_levels": []}}, "DD-RSH-CAM": {"method": {"name": "DD-RSH-CAM supercell at one k-point, with the atoms relaxed from where r²SCAN left them after a search in PBEsol, and also from where the other hybrid did, and corrected for its size, with r²SCAN's changes of energy in a larger supercell of 96 atoms at four k-points", "program": "Our DFT code, after the semilocal runs in VASP 6.6.1, with our own scripts for the search, the relaxations and the size correction", "known_error": "Levels of a 4f shell weren't checked against measurement. In r²SCAN, Eu's lay 1.1 and 2.9 eV nearer the valence band, in two crystals, than an empirical model of spectra puts them."}, "values": {"host_band_gap_eV": 2.01, "stable_charges": null, "transition_levels": [{"charges": "+1/0", "above_valence_band_eV": null, "below_conduction_band_eV": null}]}}}, "formation_energy_from_the_elements_in_mid_gap": {"about": "The guest comes from its element at 0 K, and any atom that it replaces returns to its own, so no compound limits their chemical potentials. The Fermi level is in the middle of HSE06's gap, and each method has its own lowest charge there. The elements have r²SCAN's structures and magnetic orders in each method, but for weak moments and moves worth under 0.05 eV, and any change that r²SCAN found in a larger supercell is added in each. Unless it's noted otherwise, the r²SCAN and rev-vdW-DF2 values are VASP's, shifted by our DFT code's difference from it on single points in r²SCAN. The HSE06 value comes from the same code and supercells as its levels, with no dispersion forces. The rev-vdW-DF2 value comes from single points in VASP on r²SCAN's structures and spins, at each charge within 0.5 eV of the lowest in r²SCAN. HSE06's and rev-vdW-DF2's formation energies haven't been checked against measurements. HSE06's value rests on elemental Ce, and a hybrid is poorly suited to a metal with partly filled d bands.", "r²SCAN": {"program": "VASP, shifted towards our DFT code", "charge": 0, "energy_eV": 0.53}, "HSE06": {"program": "our DFT code", "charge": 0, "energy_eV": -0.23, "by_charge_with_fermi_level_at_valence_band_top_eV": {"0": -0.23}}, "rev-vdW-DF2": {"program": "VASP, shifted towards our DFT code", "charge": 0, "energy_eV": 1.29}, "agreement": {"on_the_sign": "they disagree", "spread_eV": 1.52, "spread_as_percent_of_the_mean_size": 222}}, "explaining_quantities": {"about": "These are for the first supercell, and the charges that came out stable, except those whose energy is only an estimate. Each functional relaxes from the last one's structure, and stops once it's predicted to gain under 8 meV more (16 in r²SCAN, after its first step), so distances may be a few hundredths of an Å off its own minimum, or still the last one's. One k-point can split bonds that should be equal, by as much as 6% for a soft centre in a narrow gap, and so a splitting of that size doesn't show a real distortion. A guest's move off its site may be false too. Orbitals are Kohn–Sham ones at the supercell's one k-point, which misses the band edges, and count from that functional's own valence-band top with no correction for the cell's charge, so they aren't transition levels. The nearest atoms needn't all be bonded.", "host_band_edges_on_r²SCAN's_structure_with_the_mean_potentials_aligned": {"HSE06": {"valence_band_top_eV": -0.2, "conduction_band_bottom_eV": 1.65}}, "host_static_permittivity_in_r²SCAN_principal_values": [11.8, 11.8, 11.8], "HSE06": {"moments_and_shares": "Hirshfeld's and Voronoi's, in our DFT code", "nearest_atoms_of_the_replaced_atom_Å": {"As": [2.45, 2.45, 2.46, 2.45]}, "by_charge": {"0": {"nearest_atoms_Å": {"As": [2.81, 2.82, 2.83, 2.84]}, "guest_off_its_site_Å": 0.06, "largest_move_of_a_host_atom_Å": 0.4, "the_cell's_moment_μB": 1, "moment_on_the_guest_μB": 1.01, "highest_filled_orbital": {"eV": -0.18, "percent_on_the_guest": 6}, "lowest_empty_orbital": {"eV": 2.32, "percent_on_the_guest": 13}}}}, "DD-RSH-CAM": {"moments_and_shares": "Hirshfeld's and Voronoi's, in our DFT code", "nearest_atoms_of_the_replaced_atom_Å": {"As": [2.45, 2.45, 2.45, 2.45]}, "by_charge": {"+1": {"is_settled": false, "nearest_atoms_Å": {"As": [2.81, 2.81, 2.85, 2.96]}, "guest_off_its_site_Å": 0.79, "largest_move_of_a_host_atom_Å": 0.74, "the_cell's_moment_μB": 2, "moment_on_the_guest_μB": 1.13, "highest_filled_orbital": {"eV": -0.08, "percent_on_the_guest": 7}, "lowest_empty_orbital": {"eV": 0.7, "percent_on_the_guest": 10}}, "0": {"is_settled": false, "nearest_atoms_Å": {"As": [2.8, 2.8, 2.82, 2.83]}, "guest_off_its_site_Å": 0.08, "largest_move_of_a_host_atom_Å": 0.41, "the_cell's_moment_μB": 1, "moment_on_the_guest_μB": 1.02, "highest_filled_orbital": {"eV": -0.18, "percent_on_the_guest": 6}, "lowest_empty_orbital": {"eV": 2.38, "percent_on_the_guest": 14}}}}}, "structure": {"host": {"relaxed_in": "r²SCAN", "relaxed_by": "our DFT code", "cell": {"a": 4.014, "c": 5.669}, "sites": [["Ga", "1a", 0, 0, 0], ["Al", "1c", 0.5, 0.5, 0.5], ["As", "2g", 0, 0.5, 0.2507]], "starting_structure": "an ordered model of a disordered alloy, made by putting other elements into a structure from the Materials Project or the Crystallography Open Database and relaxing it with the learned potential PET-OMat"}, "defect_in_r²SCAN": {"supercell_vectors_Å": [[-4.014, -8.028, -5.669], [4.014, -8.028, 5.669], [-8.028, 4.014, 5.669]], "the_16_nearest_atoms_from_the_guest_by_charge_Å": {"+1": [["As", -1.16, -2.28, 0.87], ["As", -1.1, 2.33, 0.84], ["As", 1.22, 0.02, -2.44], ["Ga", 0.96, -2.14, 2.21], ["Al", 3.13, 0.04, -0.84], ["Ga", 0.98, 2.19, 2.19], ["As", -2.67, 0.0, -1.9], ["As", 2.91, -1.96, 0.64], ["As", 0.98, 0.04, 3.46], ["As", 2.91, 2.02, 0.64], ["Al", -0.97, -4.12, -0.68], ["Ga", -3.11, 2.05, 2.18], ["Al", -0.95, 4.17, -0.71], ["Ga", 1.03, -2.07, -3.68], ["Ga", 1.05, 2.1, -3.69], ["Ga", -3.16, -2.05, 2.24]], "0": [["As", -0.01, -2.28, 1.6], ["As", 0.01, 2.29, 1.59], ["As", 2.25, 0.01, -1.66], ["As", -2.25, -0.01, -1.66], ["Al", 0.02, -4.03, -0.04], ["Al", -0.01, 4.03, -0.05], ["Al", 4.04, 0.02, -0.03], ["Ga", 2.05, -2.05, 2.86], ["Ga", -2.05, 2.06, 2.85], ["Al", -4.08, -0.02, -0.1], ["Ga", -2.07, -2.05, 2.88], ["Ga", 2.06, 2.08, 2.87], ["Ga", 2.04, -2.04, -2.96], ["Ga", -2.07, 2.03, -2.95], ["Ga", 2.04, 2.04, -2.97], ["Ga", -2.07, -2.05, -2.95]]}}}, "notes": {"on all the methods": ["Charges from +1 to −3 were calculated, in a supercell of 48 atoms whose images lie 10.6 Å apart. There, at one mean-value k-point, away from Γ, VASP relaxed 75 defect structures with PBEsol, and then, with r²SCAN, the best at each charge that the defect held. A relaxation stops, often at its first step in the second functional, once it is predicted to gain under 4 meV more in the first or 8 meV in the second (16 after its first step), and that gain is counted. One that runs out of steps may have up to 50 meV left. The size correction (after Kumagai and Oba) uses a static permittivity of 11.8. Of the structures in PBEsol, 36 began from random distortions, at charges of +1, 0 and −1. Where PBEsol left other forms near the best there, the lowest few were relaxed in r²SCAN too. Last, five in PBEsol began from the best structure of a nearby charge. That stage, with its finds carried to nearby charges, lowered the first supercell's own state by 0.07 eV at 0 and 0.11 eV at −1. Since the first supercell's size can decide between close structures, two more of them, at charges of +1 and 0, were relaxed in r²SCAN in a larger one too. No clearly lower state came of that.", "Only the nearest neighbours are listed, so longer bonds may be left out.", "Every value leaves out spin–orbit coupling, which in r²SCAN narrows the host's gap by 0.10 eV (7%).", "The host was relaxed with its symmetry kept. On a coarser k-mesh that both codes took, VASP's gap with the supercell's PAW files differs from our DFT code's in HSE06 by −0.003 eV (−0.2%), and in DD-RSH-CAM by −0.003 eV (−0.2%).", "DD-RSH-CAM's share of exact exchange comes from the electronic permittivity in r²SCAN, and wasn't made self-consistent. Fitted to the screening in the random-phase approximation on r²SCAN's bands, its inverse range is 1.20 Å⁻¹.", "The search can still miss a lower structure. In 91 settled defects of a random sample, twelve further random starting structures at each charge that they held lowered the least energy at some Fermi level by over 0.1 eV in 11, in r²SCAN's first supercell. The median of those falls was 0.4 eV (17% of the gap), and the largest 1.9 eV. Counting unstable charges too, 27 of 424 states fell by over 0.1 eV. This record's values include no such further random structures.", "At a charge of 0 and −1, the stage with random starts replaced the search's earlier state, for a gain of under 0.5 eV. That earlier state may not have gone on to any larger supercell or hybrid, where it could be the lower. ", "To scale any error here, 0.1 eV is 5.4% of this crystal's gap in HSE06. The tests and other runs of ours that the methods' notes cite mostly used earlier builds of the programs."], "on r²SCAN": ["Unless it is said below, a deep level stays put while those edges move, so its depth changes by that edge's shift.", "With r²SCAN, VASP also relaxed the states that are stable or nearly so in a larger supercell, of 96 atoms whose images lie 13.9 Å apart, and corrected them likewise. That changed their energies by +0.08 eV at +1 and +0.06 eV at 0. In that cell they and the perfect crystal were last relaxed with four k-points in place of one, which by itself changed their energies by up to 0.01 eV. The results include those changes, while the structures and the relaxation that follows a capture are the first cell's. Any other charge takes the change of the nearest one that was repeated. Counting from the valence-band top, the first cell alone gave (+1/0) at 0.30 eV.", "No negative state was found to be stable in the gap (though the crossing (0/−1) lies only 0.31 eV inside the conduction band).", "These energies put the crystal 4 meV per atom above its competing phases of other formulas, which is within the functional's error, so it is taken as level with them, which narrows the chemical potentials' range or fixes them.", "At a charge of +1 the defect can capture an electron from the conduction-band bottom, which frees 1.57 eV. The atoms then move, by 16.1 amu^½ Å in mass-weighted distance, and give 0.20 eV to phonons, so the emission peaks at 1.37 eV. Of that relaxation, 0.03 eV is the correction for the cell's size, mostly for the ions' polarisation beyond it. The motion and its forces are only those within the cell. By the forces that set off that motion, the phonons' mean energy is 18 meV. That makes the band 0.14 eV wide at half its height in the cold, and 0.24 eV at 300 K. The two states' parabolas cross 2.4 eV up, which is the classical barrier to capture without light. Any error in HSE06's gap passes into these energies. Stiff modes rule the phonons' mean energy, and far softer ones the atoms' motion, so that Huang–Rhys factor can't be trusted. This isn't the light of a transition within Ce's own d or f shells, which wasn't calculated. In our tests of an earlier version of this method in GaN, emission peaks were 0.15 to 0.9 eV too low, or 4 to 26% of its gap.", "Where Ce has a partly filled d or f shell, its levels are less sure, since r²SCAN misplaces such a shell. Spin–orbit coupling is left out, though it is strong in the f shell of Ce.", "With the Fermi level at the valence-band top, the formation energy is 10.02 eV at a charge of −3. By these runs that charge is never stable, and in a larger cell the defect may not keep it.", "The chemical potentials rest on energies at 0 K in r²SCAN, by our DFT code, of the elements, the host and any competing phases, each relaxed within its symmetry and searched for lower magnetic states in small cells. Those phases were picked from lists of known and predicted crystals by earlier calculations and learned potentials' estimates, so one may have been missed. Unmeasured cells that seem to be only the host with a little of the guest weren't counted.", "The formation energy depends only on the difference between the two chemical potentials, and other pairs may give the same."], "on HSE06": ["Our DFT code then relaxed the perfect cell and five of the defect's structures in HSE06, on the same lattice. The perfect cell's atoms hardly moved. The valence-band top and the gap of 1.85 eV are HSE06's by our DFT code for the crystal's own cell, whose atoms were relaxed likewise, but on a k-mesh and with its symmetry kept. That hardly changed the gap.", "At each structure's end our DFT code searched for a lower electronic state, with the net spin free. The atoms were held in that search, so it can miss a state that is lower only once they have moved. At a charge of +1 the state that counts is that search's, with opposed moments and no net spin, and lies 0.38 eV below the state with no net spin from which the search began, which is part of its gain on relaxing.", "With r²SCAN, VASP also relaxed the states that are stable or nearly so in a larger supercell, of 96 atoms whose images lie 13.9 Å apart, and corrected them likewise. That changed their energies by +0.08 eV at +1 and +0.06 eV at 0. In that cell they and the perfect crystal were last relaxed with four k-points in place of one, which by itself changed their energies by up to 0.01 eV. HSE06 wasn't run in that cell, and its energies at those charges are given the same changes. Any other charge takes the change of the nearest one that was repeated.", "The defect is neutral at every Fermi level, with no level found in the gap. No positive state was found to be stable in the gap (though the crossing (+1/0) lies only 0.02 eV inside the valence band). No negative state was found to be stable in the gap (though the crossing (0/−1) lies only 0.42 eV inside the conduction band).", "Counting from the valence-band top, the study from r²SCAN's energies, in the same gap, has (+1/0) at 0.27 eV.", "The defect's own relaxation in HSE06 gained 0.42 eV at +1, 0.01 eV at 0, 0.01 eV at −1, 0.02 eV at −2 and 0.02 eV at −3.", "Where Ce has a partly filled d or f shell, its levels are less sure, since its starting structures and spins come from semilocal functionals, and a hybrid too can misplace such a shell. Spin–orbit coupling is left out, though it is strong in the f shell of Ce."], "on DD-RSH-CAM": ["Our DFT code then relaxed the perfect cell and six of the defect's structures in DD-RSH-CAM, on the same lattice. The perfect cell's atoms moved by up to 0.01 Å, which gained 0.01 eV, and the defect's structures were given the same moves beforehand. The valence-band top and the gap of 2.01 eV are DD-RSH-CAM's by our DFT code for the crystal's own cell, whose atoms were relaxed likewise, but on a k-mesh and with its symmetry kept. That narrowed the gap by 0.01 eV. DD-RSH-CAM's share of exact exchange falls from 100% at short range to 10% at long range, which is the inverse of the crystal's electronic permittivity, and is half way between at 0.4 Å.", "A carrier is widely spread in the hybrid. In so small a cell such a hole's exchange with itself and the size correction tend to make its level too deep, and it may really be shallow. The levels beside a charge of +1 aren't settled.", "At each structure's end our DFT code searched for a lower electronic state, with the net spin free. The atoms were held in that search, so it can miss a state that is lower only once they have moved. At a charge of +1 the state that counts is that search's, with two unpaired electrons, and lies 0.52 eV below the state with no net spin from which the search began, which is part of its gain on relaxing.", "At a charge of +1 the defect was also relaxed from the structure and spin that it has in HSE06, which gave no clearly lower state that it holds tightly.", "With r²SCAN, VASP also relaxed the states that are stable or nearly so in a larger supercell, of 96 atoms whose images lie 13.9 Å apart, and corrected them likewise. That changed their energies by +0.08 eV at +1 and +0.06 eV at 0. In that cell they and the perfect crystal were last relaxed with four k-points in place of one, which by itself changed their energies by up to 0.01 eV. DD-RSH-CAM wasn't run in that cell, and its energies at those charges are given the same changes. Any other charge takes the change of the nearest one that was repeated.", "As the Fermi level rises through the gap, the defect's charge seems to go from +1 to 0. (+1/0) isn't settled, and came out 0.06 eV above the valence-band top and 1.95 eV below the conduction-band bottom. No negative state was found to be stable in the gap (though the crossing (0/−1) lies only 0.26 eV inside the conduction band).", "Counting from the valence-band top, the study from r²SCAN's energies, in HSE06's gap of 1.8 eV, has (+1/0) at 0.27 eV. That puts (+1/0) 1.57 eV below HSE06's conduction-band bottom.", "The defect's own relaxation in DD-RSH-CAM gained 0.62 eV at +1, 0.01 eV at 0, 0.02 eV at −1, 0.03 eV at −2 and 0.03 eV at −3. At a charge of +1 a carrier has a wide orbital, which in so small a cell gains up to 0.19 eV too much by exchange with itself, so it may be bound that much less.", "Where Ce has a partly filled d or f shell, its levels are less sure, since its starting structures and spins come from semilocal functionals, and a hybrid too can misplace such a shell. Spin–orbit coupling is left out, though it is strong in the f shell of Ce."]}, "run_times": ["HSE06 single point, with a search for lower states, in our DFT code (48 atoms): 100 s on 8 vCPUs (AMD EPYC).", "HSE06 relaxation, with a search for lower states, in our DFT code, 6 runs (48 atoms): 65 to 2,260 s each on 8 vCPUs (AMD EPYC, Intel Xeon).", "HSE06 band edges of the host in our DFT code (4 atoms): 5 s on 16 vCPUs (AMD EPYC).", "HSE06 relaxation of the host's own cell in our DFT code (4 atoms): 9 s on 8 vCPUs (AMD EPYC).", "HSE06 band edges of the host in our DFT code (4 atoms): 15 s on 8 vCPUs (Intel Xeon).", "DD-RSH-CAM single point, with a search for lower states, in our DFT code (48 atoms): 183 s on 8 vCPUs (AMD EPYC).", "DD-RSH-CAM relaxation, with a search for lower states, in our DFT code, 7 runs (48 atoms): 120 to 5,981 s each on 8 vCPUs (AMD EPYC, Intel Xeon).", "DD-RSH-CAM band edges of the host in our DFT code (4 atoms): 6 s on 16 vCPUs (AMD EPYC).", "DD-RSH-CAM relaxation of the host's own cell in our DFT code (4 atoms): 11 s on 8 vCPUs (AMD EPYC).", "DD-RSH-CAM band edges of the host in our DFT code (4 atoms): 22 s on 8 vCPUs (Intel Xeon).", "HSE06 single point of a reference in our DFT code, 2 runs (1 atoms): 11 to 15 s each on 8 vCPUs (AMD EPYC).", "r²SCAN single point, with a search for lower states, in our DFT code, 3 runs (48 atoms): 27 to 610 s each on 8 vCPUs (AMD EPYC, Intel Xeon).", "r²SCAN single point of a reference in our DFT code, 2 runs (1 atoms): 2 to 6 s each on 8 vCPUs (AMD EPYC).", "G₀W₀ of the host in our DFT code (4 atoms): 7 s on 16 vCPUs (AMD EPYC).", "G₀W₀ of a doped supercell in our DFT code (48 atoms): 36 s on 16 vCPUs (AMD EPYC)."]}